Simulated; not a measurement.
{"formula": "Li3PmTb2Se6", "space_group": "C2/m", "property": "relaxed structure and formation energy", "method": {"name": "r²SCAN", "program": "our DFT code", "known_error": "On compounds of trivalent lanthanides with 4f in the core in our tests, it missed measured volumes by 1.5% and five formation enthalpies by 0.1 eV per atom on average. Its competing phases and elements may have used any of our builds. Put on one zero, their energies agreed within 0.13 meV per atom in nine of ten, but about one magnetic run in fifty ended in another state."}, "notes": ["A learned potential took the relaxation's first steps, and DFT finished it. No distortion of lower symmetry was looked for, except any that an order of spins or orbitals brings, so the crystal may be unstable against one.", "The hull is built from a list of measured and predicted phases of these elements, in the same method. Most of those were relaxed by a learned potential and then loosely by DFT, which in a few left the potential's cell as it was.", "The density takes Pm's mass number as 145.", "A label such as Li1 counts that element's sites, in the structure's order.", "The formation energy is relative to bcc Li, double hcp Pm, hcp Tb (taken without spin, though weak 5d moments would lower that metal by about 20 meV per atom in r²SCAN with 4f frozen) and trigonal Se.", "Our list of phases has no other structure of this formula, so none was compared.", "Pm and Tb are calculated as trivalent, with their 4f electrons held in the core, so those moments and levels are left out. Their PAW files are pslibrary's, regenerated with an added f projector that was set by agreement with VASP.", "Holding 4f in the core leaves false steps in formation energy from one lanthanide to the next. The energy above the hull mostly cancels these steps. A frozen 4f shell overstates the lanthanides' contraction. In our r²SCAN tests against measured cells, insulators' volumes were typically 2% too large with Pr or Nd and 1 to 2% too small with Dy to Tm, against 0.5% too large with Y, La or Lu.", "Promethium has no stable isotope, so this crystal is radioactive.", "The gap in r²SCAN is typically 20 to 30% too narrow, by our tests."], "values": {"formation_energy_eV_per_atom": -1.95, "energy_above_hull_meV_per_atom": 1, "band_gap_eV": 1.86, "gap_is_direct": false, "least_direct_gap_eV": 2.39, "density_g_per_cm3": 5.58, "volume_Å3_per_atom": 23.76, "magnetic_order_without_4f_moments": "none", "dimensions_of_bonding": 3, "is_polar": false, "nearest_neighbours_Å": {"Li–Se": 2.81, "Tb–Se": 2.87, "Pm–Se": 2.92}, "neighbours": {"Li1": "6 Se (2 at 2.82 and 4 at 2.88 Å) [LiSe₆ octahedron]", "Li2": "6 Se (2 at 2.81, 2 at 2.88 and 2 at 2.89 Å) [LiSe₆ octahedron]", "Pm": "6 Se at 2.92 Å [PmSe₆ octahedron]", "Tb": "6 Se at 2.87 Å [TbSe₆ octahedron]", "Se1": "3 Li (1 at 2.82 and 2 at 2.89 Å), 2 Tb at 2.87 Å and 1 Pm at 2.92 Å", "Se2": "3 Li (1 at 2.81 and 2 at 2.88 Å), 2 Tb at 2.87 Å and 1 Pm at 2.92 Å"}, "lowest_mixture_of_other_formulas": [{"formula": "LiTbSe2", "space_group": "R-3m", "share_of_atoms": 0.667, "formation_energy_eV_per_atom": -1.961, "structure_is_from": "the Materials Project"}, {"formula": "LiPmSe2", "space_group": "R-3m", "share_of_atoms": 0.333, "formation_energy_eV_per_atom": -1.931, "structure_is_by_analogy": true}], "energy_above_that_mixture_meV_per_atom": 1}, "structure": {"cell": {"a": 7.113, "b": 12.322, "c": 6.923, "beta": 110.01}, "sites": [["Li", "2a", 0, 0, 0], ["Li", "4g", 0, 0.3316, 0], ["Pm", "2d", 0, 0.5, 0.5], ["Tb", "4h", 0, 0.1665, 0.5], ["Se", "4i", 0.2456, 0, 0.7543], ["Se", "8j", 0.2461, 0.1696, 0.2467]], "relaxed_in": "r²SCAN", "before_relaxation": {"source": "a calculated one from the Alexandria database", "space_group": "C2/m", "cell": {"a": 7.132, "b": 12.357, "c": 6.929, "beta": 110.03}, "sites": [["Li", "2a", 0, 0, 0], ["Li", "4g", 0, 0.3325, 0], ["Pm", "2d", 0, 0.5, 0.5], ["Tb", "4h", 0, 0.1666, 0.5], ["Se", "4i", 0.2465, 0, 0.7561], ["Se", "8j", 0.2458, 0.1694, 0.2449]]}}, "notes_on_the_results": {"notes": ["Through its 6 Se, each Li shares edges with 6 Li, 2 Pm and 4 Tb, and corners with 2 Pm and 4 Tb. Through its 6 Se, Pm shares edges with 6 Li and 6 Tb, and corners with 6 Li. Through its 6 Se, Tb shares edges with 6 Li, 3 Pm and 3 Tb, and corners with 6 Li.", "No moments survive from a start with parallel spins.", "The band gap is indirect, from Γ to the zone-boundary point k = (0, 1, 0). The least direct gap lies at the zone-boundary point k = (0.5, 0.5, −0.5). Here k is in the reciprocal axes of the conventional cell."]}, "run_times": {"relaxation_and_ground_state": ["The learned potential PET-OMat, first guess at the structure, which DFT may not use (12 atoms): 7 s on 4 vCPUs (AMD EPYC).", "Our DFT code, r²SCAN single point, 2 runs (12 atoms): 25 s (135 k-points) and 35 s (36 k-points, spin-polarised) on 4 vCPUs (Intel Xeon).", "Our DFT code, r²SCAN relaxation (12 atoms, 36 k-points, 6 steps): 44 s on 4 vCPUs (Intel Xeon).", "Our DFT code, r²SCAN single point with band energies (12 atoms, 36 k-points, bands at 65 k-points): 9 s on 16 vCPUs (Intel Xeon).", "Our DFT code, r²SCAN single point with band energies, 2 runs (12 atoms, 36 k-points): 17 s (bands at 15 k-points) and 23 s (bands at 32 k-points) on 4 vCPUs (Intel Xeon).", "Together these used 12 vCPU-minutes."]}}